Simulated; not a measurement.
{"formula": "La6PtAg", "space_group": "I4/mmm", "property": "relaxed structure and formation energy", "method": {"name": "r²SCAN", "program": "dft", "known_error": "On alloys and other crystals with few anions or none in our tests, it missed measured formation enthalpies by 0.05 eV per atom and volumes by 1.5% on average. Its competing phases and elements may have used any of our builds. Put on one zero, their energies agreed within 0.13 meV per atom in nine of ten, but about one magnetic run in fifty ended in another state."}, "notes": ["The values with spin–orbit coupling rest on a further run, with no atom moved and the spins started along c. All the others leave it out.", "The hull is built from a list of measured and predicted phases of these elements, in the same method. Most of those were relaxed by a learned potential and then loosely by DFT, which in a few left the potential's cell as it was.", "In our tests the cohesive energies of 22 transition metals missed by 0.4 eV per atom on average, and a compound carries its elements' errors in proportion.", "The states at the Fermi level are averaged over about 0.1 eV.", "A label such as La1 counts that element's sites, in the structure's order.", "The formation energy is relative to double hcp La, fcc Pt and fcc Ag.", "Our list of phases has no other structure of this formula, so none was compared.", "r²SCAN can give a metal moments that are too large, or that the real one lacks, and can choose the wrong order."], "values": {"formation_energy_eV_per_atom": -0.364, "energy_above_hull_meV_per_atom": 56, "cohesive_energy_eV_per_atom": 4.38, "band_gap_eV": 0.0, "states_at_fermi_level_per_eV_per_atom": 1.04, "unenhanced_sommerfeld_coefficient_mJ_per_K2_per_mol_of_atoms": 2.45, "density_g_per_cm3": 7.36, "volume_Å3_per_atom": 32.03, "magnetic_order": "antiferromagnetic", "kind_of_order_is_decided_in_this_method": true, "net_moment_μB_per_formula_unit": 0.0, "formation_energy_with_spin_orbit_eV_per_atom": -0.357, "band_gap_with_spin_orbit_eV": 0.0, "states_at_fermi_level_with_spin_orbit_per_eV_per_atom": 1.01, "dimensions_of_bonding": 3, "is_polar": false, "nearest_neighbours_Å": {"La–Ag": 3.22, "La–Pt": 3.22, "La–La": 3.55}, "neighbours": {"La1": "12 La (4 at 3.77, 4 at 3.80 and 4 at 3.81 Å) [cuboctahedron]", "La2": "2 Pt at 3.22 Å, 2 Ag at 3.22 Å and 9 La at 3.55 to 3.81 Å", "Pt": "8 La at 3.22 Å [cube]", "Ag": "8 La at 3.22 Å [cube]"}, "shortest_distances_of_other_pairs_Å": {"Pt–Ag": 3.8}, "energy_above_that_mixture_meV_per_atom": 56}, "structure": {"cell": {"a": 5.368, "c": 17.786}, "sites": [["La", "4e", 0, 0, 0.2518], ["La", "8g", 0, 0.5, 0.0997], ["Pt", "2a", 0, 0, 0], ["Ag", "2b", 0, 0, 0.5]], "relaxed_in": "r²SCAN", "before_relaxation": {"source": "a calculated one from the Alexandria database", "space_group": "C2/m", "cell": {"a": 7.549, "b": 7.543, "c": 9.541, "beta": 113.12}, "sites": [["La", "4i", 0.2559, 0, 0.498], ["La", "8j", 0.1469, 0.2485, 0.7964], ["Pt", "2a", 0, 0, 0], ["Ag", "2b", 0, 0.5, 0]]}}, "notes_on_the_results": {"notes": ["DFT reaches this structure both by itself and after a learned potential has taken the relaxation's first steps. No distortion of lower symmetry was looked for, except any that an order of spins or orbitals brings, so the crystal may be unstable against one.", "The crystal's relaxation began in space group C2/m with 8 atoms in the primitive cell, and ended within 0.03 Å of the higher symmetry of space group I4/mmm."]}, "run_times": {"relaxation_and_ground_state": ["The learned potential PET-MAD, first guess at the structure, which DFT may not use (8 atoms): 15 s on 4 vCPUs (AMD EPYC).", "r²SCAN single point, 5 runs (8 atoms): from 22 s (144 k-points, light settings) to 36 s (36 k-points, spin-polarised) on 4 vCPUs, summing to 2.3 min.", "r²SCAN single point, 17 runs (spin-polarised, light settings): from 13 s (8 atoms, 144 k-points) to 2.7 min (16 atoms, 90 k-points) on 16 vCPUs (Intel Xeon), summing to 14 min.", "r²SCAN relaxation, 13 runs: from 41 s (8 atoms, 60 k-points, spin-polarised, 4 steps) to 3.0 min (16 atoms, 192 k-points, spin-polarised, 3 steps) on 16 vCPUs (Intel Xeon), summing to 22 min.", "r²SCAN single point with band energies (16 atoms, 192 k-points, bands at 117 k-points, spin-polarised): 2.8 min on 16 vCPUs (Intel Xeon).", "r²SCAN single point with density of states (16 atoms, 36 k-points, 288-point k-mesh for the density of states, spin-polarised): 35 s on 16 vCPUs (AMD EPYC).", "r²SCAN+SOC single point with density of states (16 atoms, 36 k-points, 288-point k-mesh for the density of states): 3.5 min on 16 vCPUs (Intel Xeon).", "Together these used 12 vCPU-hours."]}}